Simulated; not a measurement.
{"formula": "NdFeO3", "space_group": "Pnma", "property": "refractive index and optical absorption", "method": {"name": "r²SCAN+U by independent particles, moved to HSE06's gap, without excitons, local fields, phonons or spin–orbit coupling", "program": "our DFT code", "known_error": "We have no test on magnets or with 4f electrons held in the core, and in our tests on 54 other crystals with direct gaps over 1.2 eV, it missed the refractive index measured below the gap by 3% on average."}, "notes": ["In a magnet one shift for all transitions is crude, and those within an ion's own shell, which colour many such crystals, are missing. The 4f electrons of Nd are held in the core, so every transition from or to them is missing, and the real crystal can absorb light below these onsets.", "The onsets share the error of HSE06's gap. In our tests on 44 magnetic insulators of 3d metals, HSE06 missed the measured gap, mostly an edge of absorption, by 0.7 eV on average, and was usually too wide.", "Coordinates of k are in the reciprocal axes of the conventional cell.", "The remaining notes are on the crystal's structure and ground state.", "Nd is calculated as trivalent, with its 4f electrons held in the core, so their moment and levels are left out. Its PAW file is pslibrary's, regenerated with an added f projector that was set by agreement with VASP.", "In our tests on oxides, the gap in r²SCAN with a U missed measured ones by 0.5 eV on average, and was about as often too wide as too narrow.", "r²SCAN+U can choose the wrong magnetic order, or give one to a crystal that really has none."], "values": {"refractive_index_at_long_wavelengths": 2.21, "electronic_permittivity": 4.9, "refractive_index_at_589_nm": 2.3, "refractive_index_at_589_nm_by_polarisation": {"along a": 2.31, "along b": 2.27, "along c": 2.31}, "birefringence_at_long_wavelengths": 0.03, "birefringence_at_589_nm": 0.032, "abbe_number": 20, "onset_of_direct_absorption_at_1_per_μm_eV": 3.76, "onset_above_band_gap_eV": 0.12, "onset_of_direct_absorption_at_10_per_μm_eV": 3.97, "direct_absorption_at_589_nm_per_μm": 0, "efficiency_of_an_ideal_solar_cell_0.5_μm_thick_by_direct_absorption_percent": 0.4}, "measured": ["Measured: electronic permittivity 5.53 (orthorhombic perovskite, single crystal, along b, 300 K, IR reflectivity above phonon frequencies).", "Measured: electronic permittivity 5.36 (orthorhombic perovskite, single crystal, along a, 300 K, IR reflectivity above phonon frequencies).", "Measured: size of the birefringence 0.08 (single crystal, at 0-2.0 THz, between a and c axes, negligible temperature dependence, THz time-domain spectroscopy)."], "structure": {"cell": {"a": 5.62, "b": 7.786, "c": 5.458}, "sites": [["Nd", "4c", 0.0526, 0.25, 0.4872], ["Fe", "4a", 0, 0, 0], ["O", "4c", 0.4758, 0.25, 0.5879], ["O", "8d", 0.2065, 0.5468, 0.7064]], "relaxed_in": "r²SCAN+U (U = 2.5 eV on Fe)", "starting_structure": "a measured one from the Crystallography Open Database"}, "ground_state": {"method": "r²SCAN+U", "program": "our DFT code", "energy_above_hull_meV_per_atom": 0, "magnetic_order_without_4f_moments": "antiferromagnetic"}, "notes_on_the_results": {"notes": ["Every transition is moved up by 0.95 eV, which makes the least direct gap 3.64 eV, as in HSE06. That is also its band gap.", "The transition across r²SCAN+U's least direct gap, at the zone-boundary point k = (0, 0.5, 0.5), is weak: its Kane energy 2|p|²/m is 0.24 eV, as a mean over polarisations (0.33 along a, 0.38 along b and 0.02 along c). That is summed over the 2 transitions within about 0.03 eV of the lowest. The first transition at that point whose mean Kane energy is 1 eV or more lies 1.25 eV higher.", "Some polarisation reaches 1 per μm at 3.71 eV, and at 3.86 eV all of them do, a spread of 0.15 eV. By axis, it is first reached at 3.74 eV along a, 3.71 eV along b and 3.86 eV along c.", "Up to 11 eV, the mean ε₂, smoothed, has peaks of 2.7 at 4.2 eV, 8.4 at 5.1 eV and 6.1 at 8.7 eV."]}, "run_times": {"this_property": ["Our DFT code, HSE06 single point with band energies (20 atoms, 36 k-points, bands at 7 k-points, spin-polarised): 5.1 min on 16 vCPUs (AMD EPYC).", "Our DFT code, r²SCAN+U single point with independent-particle optics, 2 runs (20 atoms, 180 k-points, spin-polarised): 31 s (1 k-point for the optics, 71 empty bands) and 15 min (95 empty bands) on 16 vCPUs (AMD EPYC).", "Together these used 5.5 vCPU-hours."]}}